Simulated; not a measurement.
{"formula": "C8H20Cl4MoO2", "space_group": "P2_1/c", "property": "band gap", "method": {"name": "HSE06, without phonons or spin–orbit coupling", "program": "dft", "known_error": "In our one test on a magnet of a 4d or 5d metal HSE06's gap was about 2 eV wider than the measured one, and in 44 magnetic insulators of 3d metals it missed by 0.7 eV on average."}, "notes": ["The remaining notes are on the crystal's structure and ground state.", "r²SCAN+rVV10 can choose the wrong magnetic order, or give one to a crystal that really has none."], "caution": "The crystal's structure or ground state is in some doubt; see the notes after the results.", "structure": {"cell": {"a": 7.528, "b": 11.042, "c": 9.773, "beta": 120.13}, "sites": [["Mo", "2a", 0, 0, 0], ["H", "4e", 0.038, 0.2497, 0.9117], ["H", "4e", 0.1206, 0.6559, 0.9415], ["H", "4e", 0.1258, 0.5574, 0.0867], ["H", "4e", 0.191, 0.7269, 0.2695], ["H", "4e", 0.3533, 0.6308, 0.1247], ["H", "4e", 0.3127, 0.1199, 0.5737], ["H", "4e", 0.445, 0.535, 0.6708], ["H", "4e", 0.4579, 0.59, 0.9276], ["H", "4e", 0.4743, 0.6896, 0.6407], ["H", "4e", 0.4738, 0.2412, 0.5927], ["C", "4e", 0.1272, 0.7408, 0.1429], ["C", "4e", 0.1871, 0.6416, 0.0684], ["C", "4e", 0.4228, 0.6266, 0.6995], ["C", "4e", 0.4732, 0.1467, 0.6248], ["O", "4e", 0.1981, 0.6396, 0.6233], ["Cl", "4e", 0.1964, 0.0441, 0.8772], ["Cl", "4e", 0.2012, 0.1343, 0.2119]], "relaxed_in": "r²SCAN+rVV10", "starting_structure": "a measured one from the Crystallography Open Database"}, "values": {"band_gap_eV": 1.83, "gap_type": "direct", "valence_top_at": "Γ", "conduction_bottom_at": "Γ", "least_direct_gap_eV": 1.83}, "ground_state": {"method": "r²SCAN+rVV10", "program": "dft", "energy_above_hull_meV_per_atom": 88, "band_gap_eV": 0.6, "magnetic_order": "ferromagnetic", "kind_of_order_is_decided_in_this_method": false}, "notes_on_the_results": {"notes": ["Both edges belong to the majority spin.", "The remaining notes are on the crystal's structure and ground state.", "Its volume ends 7% smaller than in the measured structure from which it began. The calculation leaves out thermal and zero-point expansion.", "The magnetic order is undecided, since the lowest states are too close to rank with confidence. The spins lie 7.4 Å or more apart and hardly couple, so they would be paramagnetic at all but the lowest temperatures."]}, "run_times": {"this_property": ["HSE06 single point with band energies (70 atoms, 12 k-points, bands at 6 k-points, spin-polarised): 1.9 min on 32 vCPUs (Intel Xeon)."]}}